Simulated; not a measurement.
{"material": "Mo3Sb7", "space_group": "Im-3m (229)", "method": "Plane-wave PAW DFT in our DFT code, on a perfect, fully ordered crystal, which may really be disordered, or stable only at another pressure or temperature. The main method, r²SCAN, relaxed it at 0 K within its space group, and searched its primitive cell for a lower electronic or magnetic state. Its Fermi surface is in r²SCAN, PBEsol, LAK (the meta-GGA of Lebeda, Aschebrock and Kümmel), HSE06 and r²SCAN with spin–orbit coupling, all from that structure and any moments, with no further search. Spin–orbit coupling is left out unless it's named. The interpolated bands were cut into sheets at a row of energies, for a thermal mean at 295 K, and Chambers's formula was summed over the electrons' semiclassical orbits on them, without magnetic breakdown. Except in any section on phonons, the scattering isn't calculated. Every state is assumed to have either the same mean free path λ or the same relaxation time, whose size then cancels from the weak-field Hall coefficient. In r²SCAN, PBEsol, LAK, HSE06 and r²SCAN with spin–orbit coupling the sheets are the program's coarser ones, since the run with the usual ones failed. The Hall tensors for assumed scattering in r²SCAN, PBEsol, LAK, HSE06 and r²SCAN with spin–orbit coupling, at 295 K, and any bands' parts of them, come instead from further runs, in which our own code summed the weak-field limit of Chambers's formula over the sheets' triangles, with no orbits. Those sheets were cut at the usual accuracy. In HSE06 and r²SCAN with spin–orbit coupling that sum took a denser row of energies, since its terms change sharply with energy.", "definitions": "The Hall tensor R is that of E = (R B) × J, and is negative for electrons. Its mean is a third of its trace. The Hall density is 1/|eR|, from that mean, and counts the carriers only for a single round pocket. ρλ is the resistivity times an equal path, and its mean is that of the mean conductivity. The Hall mobility is the size of the mean R over the mean resistivity, so in an anisotropic metal it mixes directions. It's left out where the anisotropy is extreme, or puts it above the mobility for every choice of axes. The ballistic conductance is per area of the named plane. x lies along a, y in the plane of a and b, and z at right angles to both.", "tests": "Our tests, as shares of a Hall tensor's largest component (or of 0.5e-10 m³/C, if that is more), for assumed scattering: in the main method, finer meshes and sheets moved about 4,000 metals' tensors at 0 K by a median 0.3%, about one in 100 by over 10%, and the worst by 56%. Our own sum over the triangles stands in for the orbits where the usual sheets failed, where ρλ differs over tenfold between directions, or where the tensors at 0 and 295 K lie very far apart. In PBEsol, VASP with BoltzTraP2 repeated 131 cells of up to 8 atoms within a median 2.5% for equal paths and 5% for equal times, though a tenth were over about 20% off, and the worst 73%. The finer settings moved the mean transverse magnetoresistance at 100 T nm by a median 0.3% of itself and up to 20%, where it's over 0.001%. HSE06's k-mesh is twice as coarse as the others', and neither it nor the phonons' meshes were tested.", "lab_check": "Our Hall coefficients missed their lab check, which was fixed beforehand for equal paths. In 15 nonmagnetic compounds at room temperature, two of them silicides and none an aluminide, the main method's differed from the measured ones by a median 59%, with one sign wrong, and 5 of 14 elements' signs were wrong too. For equal times the compounds' differed by 57%, with no sign wrong. With the phonons' own scattering they differed by 39%, with no sign wrong, in the 14 that gave a value. Most of the measurements are of films or were read off figures, and three doubtful ones were left out. Other studies of three of our worst misses, which we looked for only afterwards, differ from those used by up to tenfold and lie nearer to ours, so these figures may overstate our errors up to twofold.", "doubts": ["Some of these results are doubtful; see the notes after them."], "with_the_phonons'_scattering": "Its phonons weren't calculated, so its stability is unchecked too.", "Hall_coefficient_at_295_K_for_assumed_scattering_1e-10_m3_C": {"r²SCAN": {"equal_mean_free_paths": 1.45, "equal_relaxation_times": 0.79}, "PBEsol": {"equal_mean_free_paths": 1.31, "equal_relaxation_times": 1.82}, "LAK": {"equal_mean_free_paths": 1.62, "equal_relaxation_times": -0.053}, "HSE06": {"equal_mean_free_paths": 0.536, "equal_relaxation_times": -1.32}, "r²SCAN with spin–orbit coupling": {"equal_mean_free_paths": 0.366, "equal_relaxation_times": 0.946}}, "its_mean_for_equal_paths": {"sign": "All 5 methods with a value have it positive, though they share that assumption.", "range_across_methods_1e-10_m3_C": 1.25, "as_percent_of_their_mean_size": 120.0, "equal_times_give_the_opposite_sign_in": ["LAK", "HSE06"]}, "from_that_mean": {"r²SCAN": {"sign": "as of holes", "Hall_density_1e22_per_cm3": 4.31, "Hall_density_per_atom": 0.959, "Hall_mobility_for_each_nm_of_path_cm2_V_s": 0.64}, "PBEsol": {"sign": "as of holes", "Hall_density_1e22_per_cm3": 4.76, "Hall_density_per_atom": 1.06, "Hall_mobility_for_each_nm_of_path_cm2_V_s": 0.574}, "r²SCAN with spin–orbit coupling": {"sign": "as of holes", "Hall_density_1e22_per_cm3": 17.0, "Hall_density_per_atom": 3.79, "Hall_mobility_for_each_nm_of_path_cm2_V_s": 0.144}}, "by_band_in_r²SCAN_for_equal_paths": {"about": "The bands near the Fermi level, upwards in energy, but for those with next to no part. Two that a screw axis sticks together on a face of the zone count as one.", "bands": [{"percent_of_the_conductivity": 0.0, "part_of_the_mean_Hall_coefficient_1e-10_m3_C": 0.01}, {"percent_of_the_conductivity": 0.1, "part_of_the_mean_Hall_coefficient_1e-10_m3_C": 0.015}, {"percent_of_the_conductivity": 0.6, "part_of_the_mean_Hall_coefficient_1e-10_m3_C": 0.181}, {"percent_of_the_conductivity": 11.2, "part_of_the_mean_Hall_coefficient_1e-10_m3_C": 2.62}, {"percent_of_the_conductivity": 34.7, "part_of_the_mean_Hall_coefficient_1e-10_m3_C": 3.03}, {"percent_of_the_conductivity": 33.5, "part_of_the_mean_Hall_coefficient_1e-10_m3_C": -0.954}, {"percent_of_the_conductivity": 19.9, "part_of_the_mean_Hall_coefficient_1e-10_m3_C": -3.45}]}, "magnetoresistance": {"about": "The rise of the resistivity in a field, in % and to no finer than 0.001, for equal paths. It depends only on the field times the path. A mean is over fields and currents along x, y and z. These values have no lab check.", "transverse_mean": {"r²SCAN": {"100 T nm": 3.0, "1000 T nm": 62.0}, "PBEsol": {"100 T nm": 2.9, "1000 T nm": 61.0}, "LAK": {"100 T nm": 3.0, "1000 T nm": 63.0}, "HSE06": {"100 T nm": 1.9, "1000 T nm": 49.0}, "r²SCAN with spin–orbit coupling": {"100 T nm": 2.4, "1000 T nm": 59.0}}, "longitudinal_mean": {"r²SCAN": {"100 T nm": 1.8, "1000 T nm": 26.0}, "PBEsol": {"100 T nm": 1.7, "1000 T nm": 25.0}, "LAK": {"100 T nm": 1.8, "1000 T nm": 27.0}, "HSE06": {"100 T nm": 1.2, "1000 T nm": 22.0}, "r²SCAN with spin–orbit coupling": {"100 T nm": 1.3, "1000 T nm": 22.0}}}, "Fermi_surface": {"r²SCAN": {"rho_lambda_1e-16_ohm_m2": 22.6, "mean_speed_1e5_m_s": 2.53, "ballistic_conductance_1e15_S_m2": {"(001)": 0.318, "(110)": 0.332, "(111)": 0.335}}, "PBEsol": {"rho_lambda_1e-16_ohm_m2": 22.8, "mean_speed_1e5_m_s": 2.5, "ballistic_conductance_1e15_S_m2": {"(001)": 0.317, "(110)": 0.329, "(111)": 0.333}}, "LAK": {"rho_lambda_1e-16_ohm_m2": 22.4, "mean_speed_1e5_m_s": 2.52, "ballistic_conductance_1e15_S_m2": {"(001)": 0.322, "(110)": 0.335, "(111)": 0.339}}, "HSE06": {"rho_lambda_1e-16_ohm_m2": 23.9, "mean_speed_1e5_m_s": 3.12, "ballistic_conductance_1e15_S_m2": {"(001)": 0.297, "(110)": 0.314, "(111)": 0.322}}, "r²SCAN with spin–orbit coupling": {"rho_lambda_1e-16_ohm_m2": 25.5, "mean_speed_1e5_m_s": 2.1, "ballistic_conductance_1e15_S_m2": {"(001)": 0.282, "(110)": 0.294, "(111)": 0.301}}}, "at_0_K": {"Hall_coefficient_1e-10_m3_C": {"r²SCAN": {"equal_mean_free_paths": -0.627, "equal_relaxation_times": 0.529}}, "largest_change_of_a_component_with_finer_meshes_and_sheets_in_r²SCAN": {"equal_mean_free_paths": {"1e-10_m3_C": 0.003, "percent_of_the_largest_component": 0.4}, "equal_relaxation_times": {"1e-10_m3_C": 0.015, "percent_of_the_largest_component": 2.9}}}, "copper_calculated_likewise": {"Hall_coefficient_at_295_K_1e-10_m3_C": {"with_the_phonons'_scattering": {"r²SCAN": -0.399, "PBEsol": -0.389, "RPBE": -0.477}, "equal_mean_free_paths": {"r²SCAN": -0.357, "PBEsol": -0.358, "LAK": -0.35, "HSE06": -0.375}, "equal_relaxation_times": {"r²SCAN": -0.452, "PBEsol": -0.453, "LAK": -0.444, "HSE06": -0.472}}, "transverse_magnetoresistance_at_100_T_nm_percent": {"r²SCAN": 0.027, "PBEsol": 0.027, "LAK": 0.027, "HSE06": 0.028}}, "structure_in_r²SCAN": {"conventional_cell": {"lengths_A": [9.6202, 9.6202, 9.6202], "angles_deg": [90.0, 90.0, 90.0]}, "primitive_vectors_A": [[-4.8101, 4.8101, 4.8101], [4.8101, -4.8101, 4.8101], [4.8101, 4.8101, -4.8101]], "fractional_sites": [["Mo", 0.0, 0.3423, 0.3423], ["Mo", 0.0, 0.6577, 0.6577], ["Mo", 0.3423, 0.0, 0.3423], ["Mo", 0.6577, 0.0, 0.6577], ["Mo", 0.3423, 0.3423, 0.0], ["Mo", 0.6577, 0.6577, 0.0], ["Sb", 0.5, 0.75, 0.25], ["Sb", 0.5, 0.25, 0.75], ["Sb", 0.25, 0.5, 0.75], ["Sb", 0.75, 0.5, 0.25], ["Sb", 0.75, 0.25, 0.5], ["Sb", 0.25, 0.75, 0.5], ["Sb", 0.3216, 0.3216, 0.3216], ["Sb", 0.0, 0.0, 0.6784], ["Sb", 0.0, 0.6784, 0.0], ["Sb", 0.6784, 0.0, 0.0], ["Sb", 0.0, 0.0, 0.3216], ["Sb", 0.6784, 0.6784, 0.6784], ["Sb", 0.0, 0.3216, 0.0], ["Sb", 0.3216, 0.0, 0.0]]}, "notes_on_the_results": {"doubts": ["In HSE06 the program warned of a possible lower state, with a gap or unpaired spins, though true metals can get that warning too. None was searched for.", "In r²SCAN its bands' parts of the mean Hall coefficient for equal paths nearly cancel, so unequal scattering could change even its sign.", "In r²SCAN the Hall tensor's terms change sharply with energy, which our row of energies may not resolve, so at 295 K it may be 10% off or more."]}, "run_times": ["r²SCAN relaxation of the crystal, with a search for lower electronic states, in our DFT code (20 atoms): 125 s on 32 vCPUs (AMD EPYC).", "r²SCAN Fermi sheets at 295 K, with their orbits in a magnetic field, in our DFT code, in which at least one calculation stopped for want of memory: 89 s on 16 vCPUs (AMD EPYC).", "r²SCAN Fermi sheets at 295 K, with their orbits in a magnetic field, in our DFT code (20 atoms): 512 s on 16 vCPUs (AMD EPYC 9755).", "r²SCAN Fermi sheets at 0 K, with their orbits in a magnetic field, in our DFT code, 2 runs (20 atoms): 42 to 170 s each on 16 vCPUs (Intel Xeon).", "PBEsol Fermi sheets at 295 K, with their orbits in a magnetic field, in our DFT code, in which at least one calculation stopped for want of memory: 147 s on 16 vCPUs (Intel Xeon).", "PBEsol Fermi sheets at 295 K, with their orbits in a magnetic field, in our DFT code (20 atoms): 149 s on 16 vCPUs (Intel Xeon).", "LAK Fermi sheets at 295 K, with their orbits in a magnetic field, in our DFT code, in which at least one calculation stopped for want of memory: 122 s on 16 vCPUs (Intel Xeon).", "LAK Fermi sheets at 295 K, with their orbits in a magnetic field, in our DFT code (20 atoms): 143 s on 16 vCPUs (Intel Xeon).", "HSE06 Fermi sheets at 295 K, with their orbits in a magnetic field, in our DFT code, in which at least one calculation stopped for want of memory: 496 s on 16 vCPUs (Intel Xeon).", "HSE06 Fermi sheets at 295 K, with their orbits in a magnetic field, in our DFT code (20 atoms): 77 s on 16 vCPUs (AMD EPYC).", "r²SCAN with spin–orbit coupling Fermi sheets at 295 K, with their orbits in a magnetic field, in our DFT code, in which at least one calculation stopped for want of memory: 265 s on 16 vCPUs (AMD EPYC).", "r²SCAN with spin–orbit coupling Fermi sheets at 295 K, with their orbits in a magnetic field, in our DFT code (20 atoms): 102 s on 16 vCPUs (AMD EPYC).", "r²SCAN Fermi sheets at 295 K, for the sum over their triangles, in our DFT code, in which at least one calculation stopped for want of memory: 184 s on 16 vCPUs (Intel Xeon).", "r²SCAN Fermi sheets at 295 K, for the sum over their triangles, in our DFT code (20 atoms): 642 s on 32 vCPUs (Intel Xeon).", "PBEsol Fermi sheets at 295 K, for the sum over their triangles, in our DFT code, in which at least one calculation stopped for want of memory: 181 s on 16 vCPUs (Intel Xeon).", "PBEsol Fermi sheets at 295 K, for the sum over their triangles, in our DFT code (20 atoms): 377 s on 32 vCPUs (Intel Xeon).", "LAK Fermi sheets at 295 K, for the sum over their triangles, in our DFT code, in which at least one calculation stopped for want of memory: 85 s on 16 vCPUs (AMD EPYC).", "LAK Fermi sheets at 295 K, for the sum over their triangles, in our DFT code (20 atoms): 327 s on 32 vCPUs (AMD EPYC).", "HSE06 Fermi sheets at 295 K, for the sum over their triangles, in our DFT code, 2 runs (20 atoms): 682 to 851 s each on 16 vCPUs (AMD EPYC, Intel Xeon).", "r²SCAN with spin–orbit coupling Fermi sheets at 295 K, for the sum over their triangles, in our DFT code, in which at least one calculation stopped for want of memory, 2 runs: 297 to 438 s each on 16 vCPUs (Intel Xeon).", "r²SCAN with spin–orbit coupling Fermi sheets at 295 K, for the sum over their triangles, in our DFT code, in which at least one calculation stopped for want of memory, 2 runs: 155 to 187 s each on 32 vCPUs (AMD EPYC, Intel Xeon).", "r²SCAN with spin–orbit coupling Fermi sheets at 295 K, for the sum over their triangles, in our DFT code, 2 runs (20 atoms): 538 to 1,017 s each on 32 vCPUs (AMD EPYC)."]}